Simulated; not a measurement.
{"material": "amorphous Ge₄₃Sb₂₃Se₁₈Te₁₆", "family": "selector and phase-change alloys", "design": {"base": "Ge", "second": "Se", "second_percent": 18, "third": "Sb", "third_percent": 23, "fourth": "Te", "fourth_percent": 16}, "nominal_atomic_percent": {"Ge": 43.0, "Sb": 23.0, "Se": 18.0, "Te": 16.0}, "method": "A learned potential (a NEP) cooled 6 melts of about 100 atoms (starting temperature 1200 K) at 0.7 K/ps, under 0.3 GPa, and another, PET-MAD, annealed them. r²SCAN+rVV10 then relaxed each glass's atoms and volume at 0 K. The melts were cooled under a load, which was chosen to bring six trial glasses near their measured densities. So fast a quench leaves more disorder than a real glass has, and the composition may really crystallise or unmix. The cells were relaxed in r²SCAN+rVV10 at one k-point, without spin, first by VASP and then more tightly by our DFT code, which moved a cell's atoms by up to 0.28 Å. The density, the neighbours, the spectrum and HSE06's levels are our DFT code's, of the cells as it left them. The moduli, the formation energy and any dielectric constant are VASP's, of the cells as VASP had left them. A cell counts as relaxed if no force is over 0.15 eV/Å. A learned potential proposes how the ions follow a strain or a field, and directions in which it slides are pinned. That can leave one cell's modulus a fifth too high. The moduli are Voigt's averages, an upper bound. Neighbours are counted within 0.4 Å of the sum of their covalent radii but not across four-membered rings, and their means are over the atoms. The mean bond length averages each kind of bond's median. The formation energy is from the elements' crystals and molecules, whose runs had their own cutoff and k-meshes, with no correction. The electrons' responses are plain r²SCAN's. The spectrum is our DFT code's, of independent electrons on a 2×2×2 mesh, with the empty bands raised by HSE06's shift. Tauc's line is fitted where α is 100,000 to 400,000 per cm. The index is at 1550 nm, from that spectrum alone. The index leaves out the defects' absorption, below the Tauc gap or under 0.25 eV in r²SCAN. A nearly gapless cell's index can be a fifth from the others'. In plain r²SCAN the mean gap of the cells is 0.40 eV at Γ, but 0.14 eV on the spectrum's mesh, so a gap at Γ can overstate a cell's band gap.", "check_against_measurements": {"summary": "Against measurements on chalcogenide films and glasses, this method's mean error, and its root-mean-square error in a change, were: density 3% low and 4% (32 cases, and 1 with no value); Young's modulus 14% low and 20% (32 cases); index 7% high and 11% (18 cases); dielectric constant κ 4% high and 24% (8 cases, and 2 with no value); Tauc gap 22% low and 29% (27 cases). Over amorphous materials of all sorts, they were 1% high and 2% for 50 bond lengths, and 1% high and 13% for 53 coordination numbers. Between like materials the Tauc gap did no better than predicting no change. There were too few cases to judge dielectric constant κ. No formation energy or thermal conductivity was compared. The check didn't have our DFT code's relaxation, spectra and levels, so the errors with those are untested.", "properties": {"density": {"bar": "met", "least_change_taken_as_resolved": "10%"}, "Young's modulus": {"bar": "missed, with an error in a change of 20%, against a bar of 13% and 44% for predicting no change", "least_change_taken_as_resolved": "22%"}, "refractive index": {"bar": "missed, with an error in a change of 11%, against a bar of 3.5% and 22% for predicting no change", "least_change_taken_as_resolved": "13%"}, "mean bond length": {"bar": "missed, with an error in a change of 2.7% among films, against a bar of 2% and 22% for predicting no change", "least_change_taken_as_resolved": "4%"}, "mean coordination number": {"bar": "missed, with an error in a change of 13% (15% among films), against a bar of 10% and 69% for predicting no change", "least_change_taken_as_resolved": "17%"}}, "failed": {"Tauc gap, between like materials": "an error in a change of 29%, against a bar of 9% and 24% for predicting no change"}}, "density_g_per_cm3": {"mean": 5.418, "standard_error": 0.04, "cells": 6}, "youngs_modulus_gpa": null, "refractive_index": {"mean": 4.576, "standard_error": 0.101, "cells": 6}, "tauc_gap_ev": {"mean": 0.432, "standard_error": 0.087, "cells": 6}, "mean_coordination": {"mean": 3.163, "standard_error": 0.02, "cells": 6}, "mean_bond_length_angstrom": {"mean": 2.622, "standard_error": 0.006, "cells": 6}, "formation_energy_ev_per_atom": {"mean": 0.031, "standard_error": 0.002, "cells": 6}, "reuss_lower_bound_on_youngs_modulus_gpa": null, "neighbours": {"Ge": {"Ge": {"number": 1.566, "median_distance_angstrom": 2.493}, "Sb": {"number": 0.81, "median_distance_angstrom": 2.701}, "Se": {"number": 0.764, "median_distance_angstrom": 2.45}, "Te": {"number": 0.659, "median_distance_angstrom": 2.67}}, "Sb": {"Ge": {"number": 1.514, "median_distance_angstrom": 2.701}, "Sb": {"number": 1.0, "median_distance_angstrom": 2.901}, "Se": {"number": 0.333, "median_distance_angstrom": 2.657}, "Te": {"number": 0.406, "median_distance_angstrom": 2.874}}, "Se": {"Ge": {"number": 1.824, "median_distance_angstrom": 2.45}, "Sb": {"number": 0.426, "median_distance_angstrom": 2.657}}, "Te": {"Ge": {"number": 1.771, "median_distance_angstrom": 2.67}, "Sb": {"number": 0.583, "median_distance_angstrom": 2.874}}}, "spectrum": {"note": "Near and below the gap it includes the defect states that so fast a quench leaves. There one cell's transition can dominate, and so coarse a mesh can exaggerate it. Points that those lowest transitions dominate are left out.", "photon_energy_ev": [0.9, 1.4, 1.9, 2.4, 2.9, 3.4], "epsilon_2": [8.475, 11.381, 14.289, 15.998, 16.602, 16.472]}, "each_cells_hse06_gap_between_levels_at_gamma_ev": [0.719, 0.605, 0.493, 0.52, 0.475, 0.514], "hse06_shift_of_the_spectrum_ev": 0.243, "each_cells_refractive_index": [4.62, 4.307, 4.962, 4.607, 4.739, 4.255], "notes_on_the_results": {"why_null": "Values of youngs_modulus_gpa and reuss_lower_bound_on_youngs_modulus_gpa that aren't known to be sound are left out.", "remarks": ["Cell 1 gave no response to a field. As VASP had left it, its ε∞ was very uneven or far too large, as a level in the gap can make it, and is left out.", "Cell 2 gave no response to a field. As VASP had left it, its gap in r²SCAN is under 0.25 eV on the spectrum's finer mesh, which is too narrow for a finite field, and its response is left out.", "Cell 3 gave no response to a field. As VASP had left it, its gap in r²SCAN is under 0.25 eV, which is too narrow for a finite field.", "Cell 4 gave no response to a field. As VASP had left it, its gap in r²SCAN is under 0.25 eV, which is too narrow for a finite field.", "HSE06's highest filled and lowest empty levels at Γ may be a defect's.", "HSE06's shift is how much further apart it puts the six levels on each side of the gap, on average, than r²SCAN does.", "Tauc's line is fitted to the cells' mean r²SCAN spectrum of independent electrons, raised by HSE06's shift, where α is 100,000 to 400,000 cm⁻¹.", "The cells that have a spectrum have a mean density of 5.418 g/cm³.", "These cells' mean spectrum absorbs at the index's wavelength (α is about 70,000 cm⁻¹), so that figure is the real part."]}, "run_times": ["melt and quench on a learned NEP in LAMMPS, and an anneal on PET-MAD-S 1.6, 6 runs (98 to 102 atoms): 871 to 1,323 s each on 4 vCPUs (AMD EPYC).", "r²SCAN+rVV10 relaxation in our DFT code, 6 runs (98 to 102 atoms): 65 to 120 s each on 8 vCPUs (AMD EPYC).", "r²SCAN optical spectrum and HSE06 levels in our DFT code, 6 runs (98 to 102 atoms): 103 to 285 s each on 16 vCPUs (AMD EPYC, Intel Xeon)."]}